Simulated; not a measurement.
{"film": "amorphous InGaZnO₄ of low density (4.75 g/cm³)", "defect": "an oxygen vacancy", "method": "Plane-wave PAW DFT in VASP 6.6.1, with the potentials In_d, Ga_d_GW, Zn, O and H, at 450 eV, in a periodic amorphous cell of about 72 metal atoms, made self-consistent at the one k-point (¼, ¼, ¼). Each run begins with a rough one in PBEsol, which in a charged cell gives a BRMIX warning, as it starts from neutral atoms. Every run is a single point at a structure that r²SCAN relaxed in our DFT code, in a cell that a learned potential had quenched. A defect's structure is a minimum from a search about one site. It needn't be the lowest there, nor its charge the stable one. The cell has one defect for about 100 O, and a uniform background cancels any charge. Its O are matched to the perfect film's by the least movement, which also names any vacant site, and a distance from the defect is from the nearest of that site and its H. r²SCAN and LAK are meta-GGAs, and HSE06 is a screened hybrid. A hyperfine coupling, as ESR or ENDOR sees it, is between the cell's one unpaired electron and a nucleus, with the atoms at rest, scalar relativity and no spin–orbit coupling. It has an isotropic (Fermi contact) part and a dipolar one, and its principal values include both. The core's polarisation is included for O, and left out for the metals. The nuclear g-factors are 5.586 for ¹H, −0.758 for ¹⁷O, 1.231 for ¹¹⁵In, 1.344 for ⁶⁹Ga and 0.350 for ⁶⁷Zn, from PySCF's table. An atom's spin is that within its own sphere, so the atoms' spins add up to less than one, and H's small sphere holds only about 37% of a neutral H atom's. The spread is the share of the atoms over which the spin lies, by the participation ratio of their spins' sizes. The pattern's standard deviation is that in field of all the ESR lines together, resolved splittings included, from the couplings of all the cell's In, Ga and H, taken as those isotopes, over all directions, at a g of 2 and in a much greater field. It isn't one line's width, and where one nucleus gives most of it, ESR may see separate lines. In, Ga and Zn count as bonded to O within 2.65, 2.35 and 2.5 Å, and to H within 2.45, 2.2 and 2.25, and H to O within 1.3.", "film's_making": "The film is modelled by 8 cubic, periodic and stoichiometric cells of 168 atoms, with no surface and no hydrogen of their own. A learned potential cooled each from a melt, at 10 K/ps from 1,900 to 700 K, in a swollen box that it then released, which left it less dense, with wider voids. r²SCAN relaxed the cells to zero pressure, though a cube keeps a shear stress of about 1 GPa, and aged them: it put a vacancy (neutral, and +2) or a proton at each O, or a hydride beside each metal atom, relaxed, undid that and relaxed again, and kept any form that was over 0.04 eV lower with no O–O or metal–metal bond. A wider search can still find lower ones. A sputtered or ALD film isn't made so, and its structure may differ.", "known_errors": "Such a form is almost never the stable one, and many sites have none. Of about 2,100, 99% lay over the mean of the two neighbouring charges in HSE06, and a neutral H atom by 1.7 to 3.2 eV. In eight small radicals in r²SCAN, each element's largest principal values were on average within 3% of those of PySCF with all electrons. In another, whose spin lies in a p orbital of O, r²SCAN's isotropic part there was 50% too large, and HSE06's 4%. At a Zn with spin in its d shell, the core's term that is left out can exceed the isotropic coupling. In six defects' cells in r²SCAN, four k-points moved the largest isotropic coupling by at most 3%, though in three the gap closed, so a larger cell, which wasn't tried, might not hold the electron so. LAK's and HSE06's values are at r²SCAN's structure, and would differ at their own. No second code has repeated a film.", "lab_check": "Against the largest principal values at ten nuclei, of interstitial Zn in ZnSe, H in CaF₂, muonium in MgO and the radicals ZnH, GaO and InO, HSE06's median miss was 5%, with eight within 30%, which passes our bars of 15% and three quarters. r²SCAN's was 5%, and LAK's 6%. But the only Ga and In among them, in GaO and InO, were 46 and 68% too small in HSE06, 30 and 44% in r²SCAN, and 10 and 12% in LAK. We found no measured coupling of a vacancy, or in a film.", "series": "Hyperfine couplings: oxygen vacancies in amorphous InGaZnO₄ of low density (4.75 g/cm³)", "cell": {"name": "cell 5, site 150", "atoms_with_no_defect": "In24 Ga24 Zn24 O96", "side_Å": 13.77, "film's_density_g/cm³": 4.75}, "charge": "+1", "metals_about_the_vacant_site_in_the_perfect_film": "In2Ga", "atoms_within_4_Å_of_the_defect_or_described_below,_by_their_numbers_in_this_cell,_xyz_in_Å": "the vacant site: 0.00 0.00 0.00; Ga 28: -0.50 0.88 -1.35; In 23: -0.47 -1.69 0.86; In 17: 2.22 -0.41 -0.60; O 133: 0.83 -0.11 -2.30; O 146: 1.65 -1.70 0.94; O 86: -1.08 -0.55 2.50; O 135: 0.27 2.53 -1.30; O 164: -1.11 2.34 1.22; O 78: -2.25 0.87 -1.79; O 157: 2.89 1.39 -0.17; O 132: -1.62 -2.79 -0.48; Ga 34: -1.51 1.22 2.68; Zn 62: 2.13 2.92 -1.26; Ga 27: 2.80 2.32 1.38; O 95: 2.92 -2.00 -1.67; O 80: -0.23 -3.12 2.42; Ga 44: -0.04 3.87 0.93; In 14: -0.72 -4.08 -1.82", "electrons": "one more than O²⁻, OH⁻, H⁻ and H₂ need", "spin's_spread": {"r²SCAN": 0.066, "LAK": 0.067, "HSE06": 0.059}, "atom_with_the_most_spin_in_its_sphere": {"r²SCAN": "Ga 28", "LAK": "Ga 28", "HSE06": "Ga 28"}, "nuclei,_which_are_any_H_and_the_atoms_with_the_most_spin_or_contact_density": [{"nucleus": "⁶⁹Ga of atom 28", "neighbours": "O at 1.81, 1.82 and 1.91 Å; nearest metal In at 3.10 Å", "from_the_defect_Å": 1.69, "in_the_perfect_film": "O at 1.81, 1.82, 1.83 and 1.90 Å; nearest metal In at 3.00 Å", "moved_from_there_Å": 0.16, "spin_in_s,_p_and_d": {"r²SCAN": "0.048 0.058 0.011", "LAK": "0.047 0.055 0.010", "HSE06": "0.050 0.060 0.012"}, "isotropic_coupling_MHz": {"r²SCAN": 932, "LAK": 914, "HSE06": 940}, "principal_values_MHz": {"r²SCAN": [888, 892, 1015], "LAK": [867, 871, 1004], "HSE06": [895, 898, 1026]}}, {"nucleus": "¹¹⁵In of atom 23", "neighbours": "O at 2.09, 2.09, 2.13 and 2.13 Å; nearest metal Zn at 3.16 Å", "from_the_defect_Å": 1.95, "in_the_perfect_film": "O at 2.06, 2.11, 2.11, 2.11 and 2.20 Å; nearest metal Zn at 3.11 Å", "moved_from_there_Å": 0.13, "spin_in_s,_p_and_d": {"r²SCAN": "0.038 0.030 0.010", "LAK": "0.037 0.031 0.009", "HSE06": "0.043 0.031 0.011"}, "isotropic_coupling_MHz": {"r²SCAN": 1149, "LAK": 1057, "HSE06": 1183}, "principal_values_MHz": {"r²SCAN": [1104, 1112, 1232], "LAK": [1009, 1016, 1147], "HSE06": [1134, 1141, 1273]}}, {"nucleus": "¹⁷O of atom 133", "neighbours_(and_how_many_O_each_metal_has)": "Ga at 1.91 Å (3 O), Zn at 2.12 Å (4 O), In at 2.21 Å (4 O), In at 2.27 Å (5 O)", "from_the_defect_Å": 2.45, "in_the_perfect_film": "Ga at 1.90 Å (4 O), Zn at 1.97 Å (4 O), In at 2.16 Å (5 O), In at 2.42 Å (5 O)", "moved_from_there_Å": 0.26, "spin_in_s,_p_and_d": {"r²SCAN": "0.009 0.061 0.000", "LAK": "0.009 0.065 0.000", "HSE06": "0.010 0.059 0.000"}, "isotropic_coupling_MHz": {"r²SCAN": -81, "LAK": -82, "HSE06": -85}, "principal_values_MHz": {"r²SCAN": [-68, -69, -105], "LAK": [-70, -70, -106], "HSE06": [-73, -73, -111]}}, {"nucleus": "¹⁷O of atom 146", "neighbours_(and_how_many_O_each_metal_has)": "In at 2.09 Å (4 O), In at 2.13 Å (4 O), Zn at 2.15 Å (4 O), Zn at 2.16 Å (4 O)", "from_the_defect_Å": 2.55, "in_the_perfect_film": "Zn at 1.99 Å (4 O), Zn at 2.06 Å (4 O), In at 2.14 Å (5 O), In at 2.20 Å (5 O)", "moved_from_there_Å": 0.22, "spin_in_s,_p_and_d": {"r²SCAN": "0.005 0.059 0.000", "LAK": "0.005 0.061 0.000", "HSE06": "0.006 0.060 0.000"}, "isotropic_coupling_MHz": {"r²SCAN": -46.8, "LAK": -48.0, "HSE06": -49.7}, "principal_values_MHz": {"r²SCAN": [-34.8, -35.3, -70.3], "LAK": [-36.7, -37.3, -70.1], "HSE06": [-36.9, -37.5, -74.7]}}, {"nucleus": "¹¹⁵In of atom 17", "neighbours": "O at 1.98, 2.03, 2.09 and 2.21 Å; nearest metal Zn at 2.91 Å", "from_the_defect_Å": 2.33, "in_the_perfect_film": "O at 2.01, 2.05, 2.11, 2.14 and 2.42 Å; nearest metal Zn at 2.92 Å", "moved_from_there_Å": 0.25, "spin_in_s,_p_and_d": {"r²SCAN": "0.002 0.000 0.003", "LAK": "0.001 -0.002 0.003", "HSE06": "0.003 0.001 0.003"}, "isotropic_coupling_MHz": {"r²SCAN": 73, "LAK": 37, "HSE06": 88}, "principal_values_MHz": {"r²SCAN": [66, 70, 84], "LAK": [28, 33, 49], "HSE06": [79, 83, 102]}}, {"nucleus": "¹¹⁵In of atom 14", "neighbours": "O at 2.06, 2.07, 2.12, 2.19 and 2.19 Å; nearest metal Ga at 2.90 Å", "from_the_defect_Å": 4.53, "in_the_perfect_film": "O at 2.05, 2.06, 2.13, 2.19 and 2.20 Å; nearest metal Ga at 2.91 Å", "moved_from_there_Å": 0.05, "spin_in_s,_p_and_d": {"r²SCAN": "0.002 0.001 0.000", "LAK": "0.002 0.001 0.000", "HSE06": "0.002 0.001 0.000"}, "isotropic_coupling_MHz": {"r²SCAN": 60.7, "LAK": 46.9, "HSE06": 54.0}, "principal_values_MHz": {"r²SCAN": [59.1, 59.3, 63.8], "LAK": [45.3, 45.4, 50.1], "HSE06": [52.4, 52.5, 57.1]}}], "ESR_pattern's_standard_deviation_mT": {"whole": {"r²SCAN": 124.5, "LAK": 115.0, "HSE06": 127.9}, "without_the_nucleus_that_adds_most": {"r²SCAN": 39.5, "LAK": 37.7, "HSE06": 39.7}}, "run_times": ["r²SCAN single point with spin, and hyperfine couplings, in VASP (167 atoms): 2,033 s on 16 vCPUs (Intel Xeon).", "LAK single point with spin, and hyperfine couplings, in VASP (167 atoms): 1,627 s on 16 vCPUs (Intel Xeon).", "HSE06 single point with spin, and hyperfine couplings, in VASP (167 atoms): 4,613 s on 32 vCPUs (AMD EPYC)."]}